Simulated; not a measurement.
{"property": "capture of carriers at a defect's level", "host": "zinc-blende GaSb", "formula": "GaSb", "space_group": "F-43m", "defect": "a vacancy of Ga", "symbol": "v_Ga", "level": "(-1/-2)", "series": ["Capture at the levels of v_Ga in zinc-blende GaSb", "Capture at the (-1/-2) level of v_Ga in zinc-blende GaSb, alone and with a neighbouring defect", "Capture at the (-1/-2) level of defects on a site of Ga in zinc-blende GaSb", "Capture at the (-1/-2) level of a vacancy on a cation's site, in several hosts"], "method": "Every value is calculated by DFT, and not measured, in our plane-wave PAW DFT code. Each is under its method's name: the screened hybrid HSE06; DD-r²SCAN, which is r²SCAN with a share of 1/ε∞ = 0.072 of unscreened exact exchange; the middle-range hybrid HISS; or plain r²SCAN, whose gap is too narrow. The cell has 216 sites, on r²SCAN's lattice, with one mean-value k-point and smooth cutoffs centred on 300 eV (HSE06 and HISS) and 360 eV (DD-r²SCAN and r²SCAN). The defect's runs and the band edges take large frozen cores for Sb. Each charge's start came from a search of many sites, shapes and spins in r²SCAN and HSE06, on an earlier build. HSE06 relaxed those starts. To find two states that a downhill path joins, one charge's structure is then given the other charge and relaxed. Each method relaxed both states at those spins, and followed each along the line through the minima, with closed shells kept unpolarised. Lower electronic states were searched for at both minima's structures, and not at the other points. The points take a looser SCF tolerance than the default, which moved a test's energy by under 0.2 meV. Where the carrier leaves its orbital on the defect, the difference of the two curves is extended as a straight line. Levels have Kumagai and Oba's correction (Phys. Rev. B 89, 195205), and count from that method's own band edges. The ions beyond the cell are added, as a second vibration that a point charge displaces, to the relaxation energies, Huang–Rhys factors, light, barriers and cross-sections. Cross-sections follow Alkauskas, Yan and Van de Walle (Phys. Rev. B 90, 075202), on each method's anharmonic curves. All take HSE06's electron–phonon coupling with the bands within 26 meV of the edge, uncorrected for the cell's charge, and a point charge's Sommerfeld factor at HSE06's harmonic mean mass. That analysis is by our own code. There is no spin–orbit coupling, dispersion term, vibrational entropy or narrowing of the gap by vibrations.", "lab_check": {"result": "This kind missed most of the marks that were set before it was compared with measurements. Only its levels passed. The figures are HSE06's, mostly for Si, Ge and GaN, and no gate oxide or silicon nitride was checked.", "levels": "Passed in HSE06 and DD-r²SCAN, and missed in the other two. 55 of 57 were found, and missed by 0.13 eV on average (10% of the gap), and by up to 0.67. DD-r²SCAN's missed by 0.13, HISS's by 0.18 and r²SCAN's by 0.28. Differences within a host missed by 0.14 eV, which is 90% of their mean size, though those over 0.2 eV had the right sign in 93% of pairs. The only three in oxides (Ga₂O₃ and ZnO) were all about 0.4 eV too shallow (34 to 71% of their depth). HSE06's gaps of GaN and AlN are 8% too narrow, and the other hybrids' 5 to 16% too wide. Oxides' gaps may be further off.", "relaxation_energies": "Missed. 20 were too large by 0.17 eV on average (53% of the measured mean), as an offset and not a factor, and the other hybrids' were larger still. In GaN about 0.07 eV of that comes from how the measured ones are defined. Changes within a host were good to 28%, and those over 0.1 eV had the right sign in 96% of pairs. Ten phonon energies were 37% too low, largely as they leave out the ions beyond the cell.", "light": "Missed. All 16 energies were too low, by 0.45 eV on average (17%; DD-r²SCAN's missed by 12% and HISS's by 11%) and by up to 1.3 in ZnO, though changes over 0.2 eV within a host all had the right sign. Ten widths in GaN were within 11% on average, but their order was unreliable.", "cross_sections": "Missed badly. 30 of 44 got a value. The 16 that release under three times their relaxation energy were off by a median factor of 10, and by up to 10⁵. The other 14 were off by a median factor of about 6,000, and by up to 10¹⁰ or more, nearly all too low, as were all 7 at attractive centres.", "barriers": "Missed. The cross-sections' own had a value for only 11, which missed by 0.02 eV on average, or as much as their size. Of the 16 classical barriers on the curves, 8 were under 0.1 eV, and the rest were 0.12 to 2.3 eV. So a high barrier or a small cross-section here doesn't show that the real capture is slow."}, "known_error": "A random sample, of 69 levels of 25 defects, was repeated in HSE06 in a cell about twice as large, at one k-point. In gaps over 2 eV the levels moved by 0.3% of the gap on average, the relaxation energies by 1.5% of their mean and the barriers by 5% of theirs. In narrower gaps those were 1.3%, 7% and 27%, the last mostly in a few cases. Cross-sections typically moved under twofold, but at worst by over 10⁵ (in Ge). By the later, fuller set of those repeats, about one in nine distances between the minima, and one in seven Huang–Rhys factors, moved by 10% or more. Searching 26 crossings in all coordinates changed their barriers by about 20% of their mean, and lowered 5 by over 0.1 eV. In a small cell, VASP's HSE06 repeated 172 sums of the two relaxation energies to 0.3% of their mean in the wider gaps, and to 0.5% in the narrower. In one more it ended in another electronic state, and was 55% higher. A barrier that rests on an extended curve is rough. Searching 61 defects again, with three times the random moves, found a lower state at 7 of their 183 stable charges (4%).", "definitions": "Q is the mass-weighted distance along the straight line from the higher charge's minimum (x = 0) to the lower's (x = 1). A charge's relaxation energy is its energy at the other's structure above its own minimum. Its phonon energy is from the cell's curvature along Q about that minimum, and its Huang–Rhys factor counts the phonons in its relaxation. A barrier on the curves is the least classical energy at which the two states meet, with the carrier at its band's edge. Tunnelling or a crossing off the line can make a real activation energy far lower, and a repulsive centre's field adds to it. Marcus's is (released − λ)²/4λ, for the mean relaxation energy λ, where the two are within twofold. A capture is inverted if it releases more than the final charge's relaxation energy. Light's energies are vertical ones, between the level and that band's edge. They're given where they lie in the gap and both charges keep the carrier on the defect, and don't show that it glows. A width is at half height, for a Gaussian. It takes one vibration along the line for all those in the cell, and so is narrower than they would give wherever soft and stiff ones both take part. A cross-section is for direct capture by many phonons alone, into one final structure, and is the coefficient over √(3kT/m), with the density-of-states mass. It leaves out capture through excited or hydrogen-like states, other vibrations, Auger capture and light, so a real one can be far larger. The carrier is taken to be in its band, though many oxides trap holes by themselves. A host's atom between the sites, with an empty site beside it, has sometimes just swung aside by about 1 Å, with its bonds whole. A small v is a vacancy.", "notes_with_values_in_HSE06_unless_they_name_another_method": ["Some of these results are doubtful; see the notes after them."], "band_gap_eV": {"HSE06": 0.76, "DD-r²SCAN": 0.71, "HISS": 1.08, "r²SCAN": 0.42}, "level_above_valence_band_eV": {"HSE06": 0.3, "DD-r²SCAN": 0.32, "HISS": 0.39}, "distance_between_the_minima_u½Å": {"HSE06": 2.46, "DD-r²SCAN": 2.23, "HISS": 3.29}, "longest_move_of_an_atom_Å": {"HSE06": 0.08, "DD-r²SCAN": 0.08, "HISS": 0.11}, "part_of_each_relaxation_energy_from_ions_beyond_the_cell_eV": 0.01, "states": [{"charge": -1, "net_spin_μB": 2, "structure_in_HSE06": "A 4-fold site of Ga is empty.", "relaxation_energy_eV": {"HSE06": 0.06, "DD-r²SCAN": 0.05, "HISS": 0.1}, "phonon_energy_meV": {"HSE06": 9, "DD-r²SCAN": 9, "HISS": 8}, "Huang_Rhys_factor": {"HSE06": 6.1, "DD-r²SCAN": 5.1, "HISS": 11.0}}, {"charge": -2, "net_spin_μB": 1, "structure_in_HSE06": "A 4-fold site of Ga is empty.", "relaxation_energy_eV": {"HSE06": 0.08, "DD-r²SCAN": 0.07, "HISS": 0.13}, "phonon_energy_meV": {"HSE06": 10, "DD-r²SCAN": 10, "HISS": 10}, "Huang_Rhys_factor": {"HSE06": 7.3, "DD-r²SCAN": 6.2, "HISS": 13.0}}], "electron_capture": {"reaction": "v_Ga(-1) + e⁻ → v_Ga(-2)", "centre": "repulsive", "energy_released_eV": {"HSE06": 0.46, "DD-r²SCAN": 0.39, "HISS": 0.69}, "barrier_rests_on_an_extended_curve_in": "HSE06, DD-r²SCAN and HISS", "barrier_on_the_curves_eV": {"HSE06": 0.43, "DD-r²SCAN": 0.34, "HISS": 0.46}, "Marcus's_barrier_eV": {"HSE06": 0.59, "DD-r²SCAN": 0.49, "HISS": 0.71}, "emitted_light_eV": {"HSE06": 0.39, "DD-r²SCAN": 0.33, "HISS": 0.55}, "its_width_at_0_K_eV": {"HSE06": 0.07, "DD-r²SCAN": 0.07, "HISS": 0.09}, "absorbed_light_that_frees_the_carrier_eV": {"HSE06": 0.52, "DD-r²SCAN": 0.44, "HISS": 0.78}, "doubts_on_the_cross_section": "In HSE06 the capture releases over three times its relaxation energy, where one vibration gives far too little, and other routes usually take over. The coupling along the line is very weak, as it is where symmetry forbids it, so other vibrations, or a band just past the edge, may carry the capture. The coupling is that of one of several orbitals of nearly the same energy, so the carrier's own may differ.", "direct_multiphonon_cross_section_at_300_K_cm²": {"HSE06": "under 1e-24", "DD-r²SCAN": "under 1e-24", "HISS": "under 1e-24"}, "in_HSE06": {"coupling_eV_per_u½Å": 0.0, "coupling_taken_at": "v_Ga(-1)", "Sommerfeld_factor_at_300_K": 0.37}}, "hole_capture": {"reaction": "v_Ga(-2) + h⁺ → v_Ga(-1)", "centre": "attractive", "energy_released_eV": {"HSE06": 0.3, "DD-r²SCAN": 0.32, "HISS": 0.39}, "barrier_rests_on_an_extended_curve_in": "HSE06, DD-r²SCAN and HISS", "barrier_on_the_curves_eV": {"HSE06": 0.35, "DD-r²SCAN": 0.49, "HISS": 0.33}, "Marcus's_barrier_eV": {"HSE06": 0.21, "DD-r²SCAN": 0.29, "HISS": 0.17}, "emitted_light_eV": {"HSE06": 0.24, "DD-r²SCAN": 0.27, "HISS": 0.3}, "its_width_at_0_K_eV": {"HSE06": 0.05, "DD-r²SCAN": 0.05, "HISS": 0.07}, "absorbed_light_that_frees_the_carrier_eV": {"HSE06": 0.38, "DD-r²SCAN": 0.38, "HISS": 0.53}, "no_cross_section": "No usable electron–phonon coupling was obtained."}, "agreement_between_methods": {"the_level_lies": {"in the gap's lower half": "HSE06, DD-r²SCAN and HISS"}, "the_lower_barrier_on_the_curves_is": {"the hole's": "HSE06 and HISS", "the electron's": "DD-r²SCAN"}, "the_electron's_capture_is": {"inverted": "HSE06, DD-r²SCAN and HISS"}, "the_hole's_capture_is": {"inverted": "HSE06, DD-r²SCAN and HISS"}, "range_of_λ_among_the_hybrids_as_percent_of_its_mean": 74}, "atoms_in_HSE06": {"orbital_that_takes_the_carrier": "By Löwdin's projections at x = 0.5 and one k-point, which can make like atoms differ, it has 16% on Sb3 (mostly p) and 15% on Sb2 (mostly p), and 25% on the half of the atoms that is furthest from the defect.", "bonds_and_near_distances_that_change_most_Å_from_-1_to_-2": ["Sb1–Sb3 3.808 → 3.755", "Sb1–Sb2 3.808 → 3.758", "Sb2–Sb4 3.846 → 3.808", "Ga1–Sb2 2.673 → 2.636", "Ga2–Sb3 2.673 → 2.636", "Ga2–Sb7 2.686 → 2.664", "Sb6–Ga1 2.686 → 2.665", "Ga2–Sb5 2.665 → 2.682", "Sb7–Ga3 2.667 → 2.650"], "shortest_distances_between_a_vacancy's_neighbours_Å": ["Sb–Sb 3.81 → 3.76 (4.34 in the perfect crystal)", "Sb–Sb 3.81 → 3.76 (4.34 in the perfect crystal)", "Sb–Sb 3.81 → 3.81 (4.34 in the perfect crystal)", "Sb–Sb 3.85 → 3.81 (4.34 in the perfect crystal)", "Sb–Sb 3.84 → 3.82 (4.34 in the perfect crystal)", "Sb–Sb 3.85 → 3.82 (4.34 in the perfect crystal)"], "columns": "atom | place at x = 0, in Å from the defect's middle | move to x = 1, in Å | moments at x = 0 and 1, in μB | Bader charges likewise", "nearest_atoms": ["Sb1 | -1.31 1.31 -1.31 | 0.01 0.01 0.01 | 0.03 0.02 | -0.30 -0.29", "Sb2 | 1.38 -1.38 -1.34 | 0.00 0.08 0.01 | 0.24 0.06 | -0.28 -0.29", "Sb3 | -1.34 -1.38 1.38 | 0.01 0.08 -0.01 | 0.24 0.05 | -0.28 -0.29", "Sb4 | 1.38 1.34 1.38 | 0.01 0.03 0.01 | 0.24 0.27 | -0.28 -0.27", "Ga1 | 2.99 -0.03 -2.99 | 0.02 -0.06 -0.02 | 0.03 0.00 | 0.41 0.40", "Ga2 | -2.99 -0.03 2.99 | -0.02 -0.07 0.02 | 0.03 0.00 | 0.41 0.40", "Sb5 | -1.53 1.53 4.58 | -0.03 -0.01 0.00 | 0.01 0.00 | -0.45 -0.46", "Sb6 | 4.57 -1.53 -4.57 | 0.03 -0.01 -0.03 | 0.04 0.00 | -0.43 -0.45", "Sb7 | -4.57 -1.53 4.57 | -0.03 -0.01 0.03 | 0.04 0.00 | -0.43 -0.45", "Ga3 | -6.11 0.00 6.11 | -0.01 -0.01 0.01 | 0.01 0.00 | 0.44 0.44"]}, "curves_in_HSE06": {"columns": "x | Q in u½Å | the cell's energy in eV above its own minimum, of v_Ga(-1) | of v_Ga(-2). Brackets mark a point that the curve leaves out, as one charge's electrons are changing their state there or before it, and a dash one that wasn't obtained.", "points": ["-6.55 | -16.11 | 2.587 | –", "-4.81 | -11.82 | 1.396 | –", "-3.19 | -7.86 | 0.609 | –", "-1.62 | -4.00 | 0.152 | (0.240)", "0.00 | 0.00 | 0.000 | 0.069", "0.25 | 0.62 | 0.003 | 0.039", "0.50 | 1.23 | 0.013 | 0.017", "0.75 | 1.85 | 0.029 | 0.004", "1.00 | 2.46 | 0.051 | 0.000", "2.42 | 5.96 | (0.283) | 0.137", "3.98 | 9.80 | (0.771) | 0.592", "5.62 | 13.83 | – | 1.390", "7.39 | 18.18 | – | 2.589"]}, "host_crystal": {"primitive_cell_Å": ["3.0663 -3.0663 0.0000", "-3.0662 0.0000 -3.0659", "3.0663 3.0663 0.0000"], "supercell_matrix": [[3, 6, 3], [3, 0, 3], [3, 0, -3]], "nearest_image_Å": 18.4, "means_over_directions_in_HSE06": {"optical_permittivity": 13.98, "static_permittivity": 15.2, "mean_longitudinal_optical_phonon_meV": 29}, "masses_of_one_band_and_valley_in_HSE06": {"electron": {"density_of_states": 0.035, "harmonic_mean": 0.035}, "hole": {"density_of_states": 0.45, "harmonic_mean": 0.082}}}, "notes_on_the_results": {"notes_with_values_in_HSE06_unless_they_name_another_method": ["In the search for starts v_Ga(-1) had another spin within 0.1 eV, so its spin is undecided.", "In DD-r²SCAN part of the carrier's orbital lies far from the defect's middle, so its values may depend on the cell's size.", "In r²SCAN a carrier spread over the cell on relaxing, so there are no values.", "In this host bonds that should be equal can come out slightly unequal. "]}, "run_times": ["HSE06 relaxation and search for lower electronic states in our DFT code, 3 runs (215 atoms): 36 to 37 s each on one H100.", "HSE06 in our DFT code: both charges' relaxations, the points of both curves, and the searches for lower electronic states (215 atoms): 340 s on one H100.", "HSE06 relaxation of the perfect supercell, and band edges in the primitive cell, in our DFT code (216 atoms): 15 s on one H100.", "HSE06 electron–phonon couplings with the band edges in our DFT code (215 atoms): 168 s on one H100.", "DD-r²SCAN in our DFT code: both charges' relaxations, the points of both curves, and the searches for lower electronic states (215 atoms): 484 s on one H100.", "DD-r²SCAN relaxation of the perfect supercell, and band edges in the primitive cell, in our DFT code (216 atoms): 17 s on one H100.", "HISS in our DFT code: both charges' relaxations, the points of both curves, and the searches for lower electronic states (215 atoms): 385 s on one H100.", "HISS relaxation of the perfect supercell, and band edges in the primitive cell, in our DFT code (216 atoms): 46 s on one H100.", "r²SCAN in our DFT code: both charges' relaxations, the points of both curves, and the searches for lower electronic states (215 atoms): 3,104 s on 32 vCPUs (AMD EPYC 9755).", "r²SCAN relaxation of the perfect supercell, and band edges in the primitive cell, in our DFT code (216 atoms): 69 s on 32 vCPUs (AMD EPYC 9755)."]}